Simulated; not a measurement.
{"formula": "Ca2Cu15Zn2", "space_group": "R-3m", "property": "optical response and colour of a metal", "method": {"name": "r²SCAN", "program": "dft", "known_error": "In our tests on 21 metals, its reflectance near 633 nm missed the measured one by 4 percentage points in the median, but by 19 to 28 in copper, TiN and AuAl₂, and in an earlier test by 38 in VN."}, "notes": ["The spectrum is that of independent particles, without local fields or spin–orbit coupling. The free electrons' damping isn't calculated, but taken as 0.1 eV. The transitions between bands are smeared by 0.1 eV, and their lifetimes, which would smooth peaks and dips, are left out.", "A reflectance is a flat surface's at normal incidence, and the colour is that of its mirror reflection in daylight. They and ε are means over polarisations. The film is free-standing and has that mean ε, and the sunlight is AM1.5G. The sphere is far smaller than the wavelength, and a value for a range is a mean over photon energy.", "r²SCAN puts the filled d bands of Cu too high, so any transitions from them begin too low, in a true metal by some tenths of an eV.", "The lowest plasmon is taken as the first energy at which ε₁ rises through zero with an ε₂ under 2, or under 5 if that zero is sharp. The strongest peak of energy loss can lie far higher. Over 8 eV ε₁ often grazes zero, so the plasmon can be many eV wide, and another zero could have counted. Its energy hasn't been tested against measurement."], "structure": {"cell": {"a": 8.527, "c": 12.447}, "sites": [["Ca", "6c", 0, 0, 0.3473], ["Cu", "9d", 0.5, 0, 0.5], ["Cu", "18f", 0.2964, 0, 0], ["Cu", "18h", 0.1649, 0.8351, 0.1776], ["Zn", "6c", 0, 0, 0.1001]], "relaxed_in": "r²SCAN", "starting_structure": "a calculated one from the Alexandria database"}, "values": {"unscreened_plasma_energy_of_free_electrons_eV": 5.61, "least_unscreened_plasma_energy_over_polarisations_eV": 5.33, "polarisation_of_plasmon_and_onset": "along c", "lowest_plasmon_eV": 10.66, "interband_onset_eV": null, "reflectance_percent": {"450 nm": 61, "550 nm": 63, "633 nm": 73, "650 nm": 76}, "permittivity_at_633_nm": {"ε1": -12, "ε2": 8.8}, "interband_ε2": {"0.5 eV": 121, "0.75 eV": 71, "1 eV": 28, "1.25 eV": 16, "1.5 eV": 10, "2 eV": 8.6, "3 eV": 8.0, "5 eV": 4.4}, "plasmonic_quality_−ε1/ε2_at_633_nm": 1.3, "colour_CIELAB": {"L*": 85, "a*": 5, "b*": 3, "C*": 6}, "sunlight_absorbed_by_an_opaque_piece_percent": 22, "daylight_through_a_10_nm_film_percent": 36, "width_of_hyperbolic_range_eV": 0.0, "absorption_of_a_small_sphere_in_water_um2_per_um3": {"400 to 700 nm": 22, "700 to 1350 nm": 2.0}, "mean_interband_ε2_from_800_to_2500_nm": 42}, "ground_state": {"method": "r²SCAN", "program": "dft", "energy_above_hull_meV_per_atom": 17, "magnetic_order": "none"}, "notes_on_the_results": {"notes": ["The free electrons' plasma energy is 5.61 eV (5.3 across c and 6.1 along c). The plasmon is given for light polarised along c, where the crystal conducts best. That polarisation's ε₁ first rises through zero at 7.55 eV, but with an ε₂ of 2.0 that is too damped to count as a plasmon. With such a loss a zero counts only if its width is under a fifth of its energy, and this one's width is 2.31 eV. The lowest zero that is sharp, or has little loss, is the plasmon at 10.66 eV.", "Up to 8 eV, the mean ε₂ of the transitions between bands has a local peak of 10 at 2.4 eV. For light polarised along c, the ε₂ of the transitions between bands is already over 1 at 0.3 eV, the lowest energy that is looked at, so no onset is given. A clear window, in which it stays under 1 just above the plasmon, is looked for only where the plasmon lies under 5 eV.", "At 633 nm, depending on the polarisation, it reflects 72% across c and 76% along c, a contrast of 4 points.", "The absorption of a small sphere of it in water has no strong, clear peak between 0.5 and 5 eV, but rises to 110 μm² per μm³ by 5 eV. The sphere's plasmon needs ε₁ near −3.5 and a small ε₂.", "From 7.56 eV to 7.98 eV, ε₁ is negative for one polarisation and positive for another. But to count as hyperbolic it has to be larger in size than ε₂ in both, and no such range is 0.05 eV wide. Within that stretch it comes nearest at 7.63 eV, where ε is −0.13 + 2.2i across c and 0.12 + 2.1i along c."]}, "run_times": {"this_property": ["r²SCAN single point with independent-particle optics (19 atoms, 256 k-points, 257 bands, k·p interpolation between the k-points): 7.5 min on 4 vCPUs (Intel Xeon)."]}}